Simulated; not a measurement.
{"formula": "CoPdIn2", "space_group": "P4/mmm", "property": "Bader charges", "method": {"name": "r²SCAN, with Bader's analysis of the density", "program": "our DFT code", "known_error": "In our tests on over 100 crystals, our DFT code's and VASP's mean charges of an element differed by 0.01 e in the median, and by about 0.3 e at most, in perchlorates, where our DFT code's match a calculation with all the electrons."}, "notes": ["A Bader charge is not an oxidation state: in a salt it's usually smaller, and in an alloy it also counts how the atoms share the space.", "Our own script averages the atoms' charges, and gives any maximum of the density on a bond between two like atoms of a non-metal or metalloid to those atoms.", "Electrons between the atoms, as in an electride, count as an atom's unless the density has a maximum there.", "The remaining notes are on the crystal's structure and ground state.", "r²SCAN puts the magnetic metals Cr, Fe and Co too low in energy beside many of their compounds, so one that has been made can seem unstable, most of all where that element is among its competing phases.", "r²SCAN can give a metal moments that are too large, or that the real one lacks, and can choose the wrong order."], "values": {"mean_charges_e": {"Co": -0.25, "Pd": -0.62, "In": 0.43}, "mean_basin_volumes_Å3": {"Co": 14.2, "Pd": 18.4, "In": 16.6}}, "structure": {"cell": {"a": 3.2, "c": 6.413}, "sites": [["Co", "1a", 0, 0, 0], ["Pd", "1b", 0, 0, 0.5], ["In", "2h", 0.5, 0.5, 0.2367]], "relaxed_in": "r²SCAN", "starting_structure": "a calculated one from the Alexandria database"}, "ground_state": {"method": "r²SCAN", "program": "our DFT code", "energy_above_hull_meV_per_atom": 164, "magnetic_order": "ferromagnetic"}, "run_times": {"this_property": ["Our DFT code, r²SCAN single point with Bader charges (4 atoms, 3,456 k-points, spin-polarised): 89 s on 4 vCPUs (Intel Xeon)."]}}